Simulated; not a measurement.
{"material": "amorphous Be₀.₉La₀.₁O₁.₀₅ on GaN", "family": "amorphous insulators on GaN and silicon carbide", "design": {"channel": "GaN", "host": "Be", "guest": "La", "share": 0.1, "nitrogen": 0}, "what": "one periodic stack of amorphous Be₀.₉La₀.₁O₁.₀₅ and GaN(0001), with two interfaces", "formula": "Be68Ga120La8H18N120O89", "method": "Quenched from the melt with the learned potential PET-MAD, and partly relaxed in r²SCAN with the channel's inner planes held. The barriers use this stack's line-up, HSE06 edges for the channel, and dielectric-dependent PBE0 edges for the vibrating glass. The channel is two mirrored halves, whose backs are capped with hydrogen and face each other across a gap.", "check_against_measurements": {"summary": "Barriers for holes were compared with 18 photoemission values from three groups, mostly of simple oxides on GaN. A change of insulator within one group's values was 0.63 eV off, against 1.03 eV for predicting no change, but among the metal oxides alone it was hardly better than predicting no change. Barriers for electrons failed the same check (1.6 eV off, no better than no change), and oxynitrides, the interface's own dipole and the other properties are unchecked.", "properties": {"barrier for holes": {"bar": "missed, with an error in a change of 0.63 eV, where 0.5 was allowed and predicting no change gives 1.03", "least_change_taken_as_resolved": "0.65 eV"}}, "failed": {"barrier for electrons": "an error in a change of 1.63 eV, against a bar of 0.50 and 1.60 for predicting no change"}}, "known_limit": "Against 12 measured cases on GaN and SiC, ten of this method's conduction edges were within about 0.8 eV, as often high as low. MgO's was about 3 eV too low, and that of an oxide of Al and Ti 1.5 eV too high. So a change in the barrier for electrons between insulators was no better than predicting none.", "caveats": ["By our own rule, a cell is partly crystallised if its cations' strongest Bragg peak is over half a perfect crystal's. Glassy ones have 0.15 to 0.4 of it, and some lie between.", "The hybrid's gaps of these glasses can miss those of real films by about 2 eV either way. Silica's is 9.9 eV against a measured 8.9 (Afanas'ev and Stesmans, 2000), and MgO's barriers on GaN are 2.3 eV for holes and 0.1 for electrons, against a measured 1.2 and 2.8 (Supardan and colleagues, 2019)."], "quench_ps": 14.4, "partly_crystallised": false, "strongest_bragg_peak_of_the_cations": 0.104, "barriers_ev": {"electrons": 2.391, "holes": 1.967}, "r2scan_gap_at_one_k_point_ev": 2.426, "largest_force_left_ev_angstrom": 0.089, "structure_from_learned_potential": {"lattice_angstrom": [[9.567, 5.524, 0.0], [-9.567, 5.524, 0.0], [0.0, 0.0, 46.297]], "sites_fractional": [["Ga", 0.996, 0.4976, 0.6049], ["Ga", 0.1669, 0.8342, 0.606], ["Ga", 0.9987, 0.997, 0.6046], ["Ga", 0.1586, 0.3258, 0.6061], ["Ga", 0.327, 0.6627, 0.6051], ["Ga", 0.3289, 0.1654, 0.6054], ["Ga", 0.4936, 0.4969, 0.6056], ["Ga", 0.6629, 0.8266, 0.6077], ["Ga", 0.4966, 0.0012, 0.6077], ["Ga", 0.6683, 0.346, 0.6055], ["Ga", 0.8399, 0.6736, 0.6039], ["Ga", 0.8279, 0.1648, 0.6062], ["N", 0.1625, 0.6659, 0.5916], ["N", 0.3335, 0.0014, 0.5921], ["N", 0.164, 0.1657, 0.591], ["N", 0.3261, 0.4942, 0.5921], ["N", 0.4975, 0.8324, 0.5935], ["N", 0.4968, 0.332, 0.5921], ["N", 0.6646, 0.663, 0.5924], ["N", 0.8281, 0.9963, 0.5932], ["N", 0.6635, 0.1714, 0.5939], ["N", 0.8353, 0.5038, 0.5908], ["N", 0.0044, 0.8367, 0.5899], ["N", 0.9955, 0.3295, 0.5919], ["Ga", 0.1659, 0.6669, 0.5498], ["Ga", 0.3333, 0.0, 0.5502], ["Ga", 0.1665, 0.1668, 0.5496], ["Ga", 0.3321, 0.4988, 0.55], ["Ga", 0.5, 0.8335, 0.5507], ["Ga", 0.4995, 0.3331, 0.5499], ["Ga", 0.6664, 0.6664, 0.5502], ["Ga", 0.8325, 0.9992, 0.5505], ["Ga", 0.666, 0.1672, 0.5507], ["Ga", 0.8339, 0.5005, 0.5493], ["Ga", 0.0013, 0.834, 0.549], ["Ga", 0.9998, 0.3327, 0.5499], ["N", 0.0, 0.5, 0.5361], ["N", 0.1667, 0.8333, 0.5361], ["N", 0.0, 0.0, 0.5361], ["N", 0.1667, 0.3333, 0.5361], ["N", 0.3333, 0.6667, 0.5361], ["N", 0.3333, 0.1667, 0.5361], ["N", 0.5, 0.5, 0.5361], ["N", 0.6667, 0.8333, 0.5361], ["N", 0.5, 0.0, 0.5361], ["N", 0.6667, 0.3333, 0.5361], ["N", 0.8333, 0.6667, 0.5361], ["N", 0.8333, 0.1667, 0.5361], ["Ga", 0.0, 0.5, 0.4938], ["Ga", 0.1667, 0.8333, 0.4938], ["Ga", 0.0, 0.0, 0.4938], ["Ga", 0.1667, 0.3333, 0.4938], ["Ga", 0.3333, 0.6667, 0.4938], ["Ga", 0.3333, 0.1667, 0.4938], ["Ga", 0.5, 0.5, 0.4938], ["Ga", 0.6667, 0.8333, 0.4938], ["Ga", 0.5, 0.0, 0.4938], ["Ga", 0.6667, 0.3333, 0.4938], ["Ga", 0.8333, 0.6667, 0.4938], ["Ga", 0.8333, 0.1667, 0.4938], ["N", 0.1667, 0.6667, 0.48], ["N", 0.3333, 1.0, 0.48], ["N", 0.1667, 0.1667, 0.48], ["N", 0.3333, 0.5, 0.48], ["N", 0.5, 0.8333, 0.48], ["N", 0.5, 0.3333, 0.48], ["N", 0.6667, 0.6667, 0.48], ["N", 0.8333, 1.0, 0.48], ["N", 0.6667, 0.1667, 0.48], ["N", 0.8333, 0.5, 0.48], ["N", 0.0, 0.8333, 0.48], ["N", 1.0, 0.3333, 0.48], ["Ga", 0.1667, 0.6667, 0.4377], ["Ga", 0.3333, 1.0, 0.4377], ["Ga", 0.1667, 0.1667, 0.4377], ["Ga", 0.3333, 0.5, 0.4377], ["Ga", 0.5, 0.8333, 0.4377], ["Ga", 0.5, 0.3333, 0.4377], ["Ga", 0.6667, 0.6667, 0.4377], ["Ga", 0.8333, 1.0, 0.4377], ["Ga", 0.6667, 0.1667, 0.4377], ["Ga", 0.8333, 0.5, 0.4377], ["Ga", 0.0, 0.8333, 0.4377], ["Ga", 1.0, 0.3333, 0.4377], ["N", 0.0, 0.5, 0.4239], ["N", 0.1667, 0.8333, 0.4239], ["N", 0.0, 0.0, 0.4239], ["N", 0.1667, 0.3333, 0.4239], ["N", 0.3333, 0.6667, 0.4239], ["N", 0.3333, 0.1667, 0.4239], ["N", 0.5, 0.5, 0.4239], ["N", 0.6667, 0.8333, 0.4239], ["N", 0.5, 0.0, 0.4239], ["N", 0.6667, 0.3333, 0.4239], ["N", 0.8333, 0.6667, 0.4239], ["N", 0.8333, 0.1667, 0.4239], ["Ga", 0.0, 0.5, 0.3816], ["Ga", 0.1667, 0.8333, 0.3816], ["Ga", 0.0, 0.0, 0.3816], ["Ga", 0.1667, 0.3333, 0.3816], ["Ga", 0.3333, 0.6667, 0.3816], ["Ga", 0.3333, 0.1667, 0.3816], ["Ga", 0.5, 0.5, 0.3816], ["Ga", 0.6667, 0.8333, 0.3816], ["Ga", 0.5, 0.0, 0.3816], ["Ga", 0.6667, 0.3333, 0.3816], ["Ga", 0.8333, 0.6667, 0.3816], ["Ga", 0.8333, 0.1667, 0.3816], ["N", 0.1667, 0.6667, 0.3678], ["N", 0.3333, 1.0, 0.3678], ["N", 0.1667, 0.1667, 0.3678], ["N", 0.3333, 0.5, 0.3678], ["N", 0.5, 0.8333, 0.3678], ["N", 0.5, 0.3333, 0.3678], ["N", 0.6667, 0.6667, 0.3678], ["N", 0.8333, 1.0, 0.3678], ["N", 0.6667, 0.1667, 0.3678], ["N", 0.8333, 0.5, 0.3678], ["N", 0.0, 0.8333, 0.3678], ["N", 1.0, 0.3333, 0.3678], ["H", 0.3333, 1.0, 0.3458], ["H", 0.1667, 0.1667, 0.3458], ["H", 0.3333, 0.5, 0.3458], ["H", 0.5, 0.8333, 0.3458], ["H", 0.6667, 0.6667, 0.3458], ["H", 0.6667, 0.1667, 0.3458], ["H", 0.8333, 0.5, 0.3458], ["H", 0.0, 0.8333, 0.3458], ["H", 1.0, 0.3333, 0.3458], ["Ga", 0.9966, 0.4959, 0.0007], ["Ga", 0.1696, 0.8293, 0.0004], ["Ga", 0.0036, 0.9891, 0.9977], ["Ga", 0.1687, 0.3259, 0.9977], ["Ga", 0.3349, 0.6679, 0.9983], ["Ga", 0.3411, 0.1697, 0.9997], ["Ga", 0.5039, 0.4982, 0.999], ["Ga", 0.6607, 0.8254, 0.9985], ["Ga", 0.5032, 0.9964, 0.0002], ["Ga", 0.67, 0.3381, 0.0012], ["Ga", 0.8392, 0.6646, 0.9999], ["Ga", 0.8339, 0.1644, 0.0069], ["N", 0.1664, 0.6602, 0.0139], ["N", 0.3371, 0.0, 0.013], ["N", 0.1669, 0.1598, 0.0127], ["N", 0.3331, 0.4974, 0.0115], ["N", 0.5006, 0.8297, 0.0148], ["N", 0.5021, 0.3341, 0.0152], ["N", 0.671, 0.6659, 0.0132], ["N", 0.8338, 0.9946, 0.0114], ["N", 0.6685, 0.1681, 0.0141], ["N", 0.8351, 0.4992, 0.0159], ["N", 0.0041, 0.8295, 0.0151], ["N", 0.0047, 0.3297, 0.0134], ["Ga", 0.1672, 0.6662, 0.0559], ["Ga", 0.3334, 0.0001, 0.0556], ["Ga", 0.1666, 0.1655, 0.0552], ["Ga", 0.3336, 0.5001, 0.0548], ["Ga", 0.4998, 0.8323, 0.0561], ["Ga", 0.5001, 0.3339, 0.0564], ["Ga", 0.6674, 0.666, 0.0555], ["Ga", 0.8335, 0.9968, 0.0559], ["Ga", 0.6652, 0.1671, 0.0569], ["Ga", 0.8336, 0.5006, 0.0568], ["Ga", 0.0005, 0.8325, 0.0562], ["Ga", 0.0029, 0.3349, 0.0565], ["N", 0.0, 0.5, 0.0699], ["N", 0.1667, 0.8333, 0.0699], ["N", 0.0, 0.0, 0.0699], ["N", 0.1667, 0.3333, 0.0699], ["N", 0.3333, 0.6667, 0.0699], ["N", 0.3333, 0.1667, 0.0699], ["N", 0.5, 0.5, 0.0699], ["N", 0.6667, 0.8333, 0.0699], ["N", 0.5, 0.0, 0.0699], ["N", 0.6667, 0.3333, 0.0699], ["N", 0.8333, 0.6667, 0.0699], ["N", 0.8333, 0.1667, 0.0699], ["Ga", 0.0, 0.5, 0.1122], ["Ga", 0.1667, 0.8333, 0.1122], ["Ga", 0.0, 0.0, 0.1122], ["Ga", 0.1667, 0.3333, 0.1122], ["Ga", 0.3333, 0.6667, 0.1122], ["Ga", 0.3333, 0.1667, 0.1122], ["Ga", 0.5, 0.5, 0.1122], ["Ga", 0.6667, 0.8333, 0.1122], ["Ga", 0.5, 0.0, 0.1122], ["Ga", 0.6667, 0.3333, 0.1122], ["Ga", 0.8333, 0.6667, 0.1122], ["Ga", 0.8333, 0.1667, 0.1122], ["N", 0.1667, 0.6667, 0.126], ["N", 0.3333, 1.0, 0.126], ["N", 0.1667, 0.1667, 0.126], ["N", 0.3333, 0.5, 0.126], ["N", 0.5, 0.8333, 0.126], ["N", 0.5, 0.3333, 0.126], ["N", 0.6667, 0.6667, 0.126], ["N", 0.8333, 1.0, 0.126], ["N", 0.6667, 0.1667, 0.126], ["N", 0.8333, 0.5, 0.126], ["N", 0.0, 0.8333, 0.126], ["N", 1.0, 0.3333, 0.126], ["Ga", 0.1667, 0.6667, 0.1683], ["Ga", 0.3333, 1.0, 0.1683], ["Ga", 0.1667, 0.1667, 0.1683], ["Ga", 0.3333, 0.5, 0.1683], ["Ga", 0.5, 0.8333, 0.1683], ["Ga", 0.5, 0.3333, 0.1683], ["Ga", 0.6667, 0.6667, 0.1683], ["Ga", 0.8333, 1.0, 0.1683], ["Ga", 0.6667, 0.1667, 0.1683], ["Ga", 0.8333, 0.5, 0.1683], ["Ga", 0.0, 0.8333, 0.1683], ["Ga", 1.0, 0.3333, 0.1683], ["N", 0.0, 0.5, 0.1821], ["N", 0.1667, 0.8333, 0.1821], ["N", 0.0, 0.0, 0.1821], ["N", 0.1667, 0.3333, 0.1821], ["N", 0.3333, 0.6667, 0.1821], ["N", 0.3333, 0.1667, 0.1821], ["N", 0.5, 0.5, 0.1821], ["N", 0.6667, 0.8333, 0.1821], ["N", 0.5, 0.0, 0.1821], ["N", 0.6667, 0.3333, 0.1821], ["N", 0.8333, 0.6667, 0.1821], ["N", 0.8333, 0.1667, 0.1821], ["Ga", 0.0, 0.5, 0.2244], ["Ga", 0.1667, 0.8333, 0.2244], ["Ga", 0.0, 0.0, 0.2244], ["Ga", 0.1667, 0.3333, 0.2244], ["Ga", 0.3333, 0.6667, 0.2244], ["Ga", 0.3333, 0.1667, 0.2244], ["Ga", 0.5, 0.5, 0.2244], ["Ga", 0.6667, 0.8333, 0.2244], ["Ga", 0.5, 0.0, 0.2244], ["Ga", 0.6667, 0.3333, 0.2244], ["Ga", 0.8333, 0.6667, 0.2244], ["Ga", 0.8333, 0.1667, 0.2244], ["N", 0.1667, 0.6667, 0.2382], ["N", 0.3333, 1.0, 0.2382], ["N", 0.1667, 0.1667, 0.2382], ["N", 0.3333, 0.5, 0.2382], ["N", 0.5, 0.8333, 0.2382], ["N", 0.5, 0.3333, 0.2382], ["N", 0.6667, 0.6667, 0.2382], ["N", 0.8333, 1.0, 0.2382], ["N", 0.6667, 0.1667, 0.2382], ["N", 0.8333, 0.5, 0.2382], ["N", 0.0, 0.8333, 0.2382], ["N", 1.0, 0.3333, 0.2382], ["H", 0.3333, 1.0, 0.2603], ["H", 0.1667, 0.1667, 0.2603], ["H", 0.3333, 0.5, 0.2603], ["H", 0.5, 0.8333, 0.2603], ["H", 0.6667, 0.6667, 0.2603], ["H", 0.6667, 0.1667, 0.2603], ["H", 0.8333, 0.5, 0.2603], ["H", 0.0, 0.8333, 0.2603], ["H", 1.0, 0.3333, 0.2603], ["O", 0.1911, 0.3896, 0.7373], ["Be", 0.9801, 0.6351, 0.9063], ["O", 0.1751, 0.8505, 0.6459], ["O", 0.6674, 0.5838, 0.6791], ["Be", 0.2439, 0.4991, 0.7674], ["Be", 0.8237, 0.4966, 0.9518], ["La", 0.6003, 0.9214, 0.6815], ["O", 0.3933, 0.2263, 0.863], ["Be", 0.0448, 0.248, 0.9335], ["O", 0.0279, 0.9928, 0.6437], ["O", 0.326, 0.026, 0.6884], ["O", 0.1593, 0.8081, 0.9606], ["O", 0.7534, 0.5643, 0.812], ["O", 0.6802, 0.2217, 0.8888], ["Be", 0.138, 0.1705, 0.8982], ["O", 0.1511, 0.1353, 0.6904], ["O", 0.8165, 0.9135, 0.7712], ["Be", 0.4467, 0.5529, 0.8011], ["O", 0.4052, 0.6357, 0.8222], ["O", 0.672, 0.3724, 0.9625], ["O", 0.99, 0.9289, 0.9603], ["O", 0.3104, 0.648, 0.8831], ["Be", 0.0402, 0.3548, 0.7489], ["Be", 0.3888, 0.1637, 0.6709], ["Be", 0.8147, 0.4105, 0.7397], ["Be", 0.7275, 0.1686, 0.8634], ["Be", 0.7007, 0.8084, 0.7909], ["La", 0.7921, 0.3346, 0.6775], ["Be", 0.5072, 0.9888, 0.8414], ["O", 0.1282, 0.6971, 0.7181], ["O", 0.8863, 0.5859, 0.6893], ["Be", 0.1369, 0.8302, 0.7984], ["O", 0.0091, 0.7923, 0.8188], ["Be", 0.2848, 0.8041, 0.7137], ["Be", 0.5377, 0.3665, 0.9481], ["O", 0.1516, 0.9647, 0.8613], ["Be", 0.8037, 0.6014, 0.6626], ["La", 0.8517, 0.884, 0.9189], ["La", 0.4727, 0.0715, 0.9208], ["O", 0.109, 0.6109, 0.9219], ["O", 0.0315, 0.8571, 0.6919], ["La", 0.3059, 0.4004, 0.69], ["O", 0.4196, 0.3683, 0.7329], ["Be", 0.5195, 0.3136, 0.7187], ["Be", 0.4272, 0.2838, 0.8302], ["Be", 0.9833, 0.4563, 0.9313], ["O", 0.9517, 0.2038, 0.6939], ["O", 0.6933, 0.4202, 0.644], ["O", 0.46, 0.6499, 0.6858], ["O", 0.2117, 0.0092, 0.7332], ["O", 0.6191, 0.7912, 0.9593], ["O", 0.1165, 0.2682, 0.6462], ["O", 0.0074, 0.1156, 0.9163], ["Be", 0.9669, 0.2113, 0.6601], ["O", 0.0609, 0.4545, 0.8693], ["Be", 0.635, 0.1799, 0.7482], ["Be", 0.4983, 0.7081, 0.7556], ["O", 0.489, 0.2173, 0.8036], ["O", 0.5541, 0.3325, 0.9144], ["O", 0.9761, 0.5336, 0.8207], ["Be", 0.8588, 0.187, 0.7225], ["Be", 0.5837, 0.645, 0.9443], ["O", 0.8688, 0.656, 0.9607], ["Be", 0.9462, 0.054, 0.7584], ["O", 0.3287, 0.4317, 0.7818], ["O", 0.4945, 0.4515, 0.823], ["O", 0.7493, 0.3234, 0.7666], ["O", 0.3079, 0.1771, 0.6449], ["Be", 0.23, 0.1416, 0.8544], ["Be", 0.9075, 0.6325, 0.8177], ["O", 0.6519, 0.675, 0.9149], ["O", 0.3761, 0.8943, 0.7402], ["Be", 0.427, 0.3182, 0.8931], ["O", 0.9863, 0.4671, 0.6447], ["O", 0.0123, 0.7929, 0.9134], ["O", 0.5918, 0.0599, 0.7743], ["O", 0.9241, 0.1919, 0.7529], ["Be", 0.5739, 0.4345, 0.662], ["Be", 0.9633, 0.3102, 0.8847], ["O", 0.4574, 0.4703, 0.8843], ["O", 0.5179, 0.4994, 0.959], ["O", 0.9512, 0.417, 0.7262], ["Be", 0.3242, 0.9174, 0.6636], ["O", 0.6881, 0.6673, 0.8586], ["Be", 0.7555, 0.8491, 0.7409], ["Be", 0.0243, 0.5529, 0.8528], ["Be", 0.4215, 0.8059, 0.8864], ["Be", 0.0861, 0.5419, 0.7123], ["Be", 0.2955, 0.9692, 0.8596], ["O", 0.8224, 0.1627, 0.6466], ["O", 0.7003, 0.4431, 0.7256], ["Be", 0.7464, 0.5897, 0.7088], ["O", 0.7051, 0.1466, 0.7175], ["O", 0.3512, 0.8096, 0.6847], ["O", 0.3407, 0.6596, 0.7586], ["Be", 0.0147, 0.8929, 0.8434], ["O", 0.2556, 0.1705, 0.8199], ["O", 0.5295, 0.9907, 0.9619], ["O", 0.2996, 0.9043, 0.8887], ["Be", 0.0126, 0.1108, 0.7031], ["Be", 0.3302, 0.6624, 0.6754], ["Be", 0.4991, 0.8401, 0.947], ["O", 0.378, 0.2176, 0.9607], ["O", 0.5006, 0.3039, 0.684], ["Be", 0.7589, 0.8193, 0.8458], ["Be", 0.0299, 0.8542, 0.6543], ["O", 0.1726, 0.5258, 0.6882], ["Be", 0.1772, 0.0311, 0.7629], ["O", 0.5065, 0.8692, 0.8565], ["Be", 0.7007, 0.3552, 0.9045], ["O", 0.786, 0.7314, 0.7255], ["O", 0.6423, 0.796, 0.6472], ["Be", 0.2064, 0.7085, 0.9468], ["O", 0.5058, 0.8781, 0.9141], ["Be", 0.3306, 0.079, 0.8089], ["La", 0.2913, 0.4627, 0.8567], ["Be", 0.5687, 0.6425, 0.6637], ["Be", 0.1293, 0.8371, 0.8874], ["Be", 0.5363, 0.9417, 0.7511], ["Be", 0.1284, 0.1578, 0.8019], ["O", 0.8468, 0.4837, 0.9156], ["O", 0.6739, 0.837, 0.8216], ["O", 0.0539, 0.6727, 0.8737], ["O", 0.9141, 0.9864, 0.7222], ["Be", 0.2709, 0.2478, 0.9447], ["O", 0.104, 0.1141, 0.7696], ["Be", 0.0221, 0.7136, 0.6993], ["Be", 0.1507, 0.1361, 0.6548], ["O", 0.2807, 0.2348, 0.912], ["Be", 0.5981, 0.6004, 0.8868], ["O", 0.3742, 0.9887, 0.8313], ["O", 0.906, 0.9348, 0.8547], ["O", 0.1594, 0.2865, 0.9581], ["Be", 0.3652, 0.0409, 0.7298], ["O", 0.2779, 0.6174, 0.6429], ["La", 0.5943, 0.426, 0.7753], ["O", 0.9424, 0.4566, 0.9633], ["Be", 0.179, 0.0094, 0.701], ["O", 0.5006, 0.1827, 0.7365], ["O", 0.9872, 0.3296, 0.918], ["O", 0.3385, 0.7101, 0.9594], ["O", 0.48, 0.4886, 0.6455], ["O", 0.0833, 0.4459, 0.7789], ["Be", 0.1598, 0.5995, 0.8904], ["O", 0.2307, 0.9752, 0.7866], ["O", 0.8761, 0.1852, 0.8627], ["La", 0.8654, 0.2345, 0.8022], ["Be", 0.079, 0.566, 0.7947], ["Be", 0.5607, 0.1265, 0.8027], ["O", 0.1613, 0.7169, 0.7841], ["O", 0.4809, 0.998, 0.6475], ["Be", 0.9732, 0.1151, 0.8509], ["Be", 0.5212, 0.7755, 0.8335], ["O", 0.6473, 0.1245, 0.8312], ["O", 0.8912, 0.717, 0.6419], ["Be", 0.3008, 0.3575, 0.7523], ["O", 0.5752, 0.6618, 0.7775], ["Be", 0.6463, 0.5606, 0.8337], ["Be", 0.132, 0.5317, 0.6563], ["O", 0.5976, 0.8483, 0.738], ["Be", 0.2814, 0.7591, 0.7625], ["Be", 0.9149, 0.8534, 0.712], ["O", 0.0073, 0.1605, 0.8172], ["Be", 0.0161, 0.799, 0.9499], ["O", 0.1281, 0.1945, 0.866]]}, "structure_after_r2scan": {"lattice_angstrom": [[9.567, 5.524, 0.0], [-9.567, 5.524, 0.0], [0.0, 0.0, 46.297]], "sites_fractional": [["Ga", 0.9966, 0.4988, 0.6053], ["Ga", 0.1675, 0.8352, 0.6059], ["Ga", 0.0, 0.9992, 0.6048], ["Ga", 0.159, 0.3278, 0.6062], ["Ga", 0.3282, 0.6646, 0.6054], ["Ga", 0.3293, 0.168, 0.6052], ["Ga", 0.4945, 0.4982, 0.6059], ["Ga", 0.6639, 0.8283, 0.6074], ["Ga", 0.497, 0.0023, 0.6069], ["Ga", 0.6657, 0.343, 0.6058], ["Ga", 0.8403, 0.6749, 0.6044], ["Ga", 0.828, 0.1662, 0.6065], ["N", 0.163, 0.6667, 0.5918], ["N", 0.3331, 0.003, 0.592], ["N", 0.164, 0.1678, 0.591], ["N", 0.327, 0.4962, 0.5925], ["N", 0.4982, 0.8333, 0.5933], ["N", 0.497, 0.334, 0.5919], ["N", 0.6657, 0.6644, 0.5925], ["N", 0.8293, 0.9983, 0.5934], ["N", 0.6641, 0.1715, 0.5934], ["N", 0.8344, 0.5041, 0.5917], ["N", 0.0046, 0.8379, 0.5901], ["N", 0.9956, 0.331, 0.592], ["Ga", 0.166, 0.667, 0.5499], ["Ga", 0.3333, 0.0004, 0.5501], ["Ga", 0.1665, 0.167, 0.5495], ["Ga", 0.3322, 0.499, 0.5502], ["Ga", 0.5, 0.8335, 0.5506], ["Ga", 0.4996, 0.3334, 0.5499], ["Ga", 0.6666, 0.6665, 0.5502], ["Ga", 0.8327, 0.9996, 0.5506], ["Ga", 0.6661, 0.1673, 0.5506], ["Ga", 0.8338, 0.5007, 0.5497], ["Ga", 0.0013, 0.8342, 0.5491], ["Ga", 0.9997, 0.3329, 0.55], ["N", 0.0, 0.5, 0.5361], ["N", 0.1667, 0.8333, 0.5361], ["N", 0.0, 0.0, 0.5361], ["N", 0.1667, 0.3333, 0.5361], ["N", 0.3333, 0.6667, 0.5361], ["N", 0.3333, 0.1667, 0.5361], ["N", 0.5, 0.5, 0.5361], ["N", 0.6667, 0.8333, 0.5361], ["N", 0.5, 0.0, 0.5361], ["N", 0.6667, 0.3333, 0.5361], ["N", 0.8333, 0.6667, 0.5361], ["N", 0.8333, 0.1667, 0.5361], ["Ga", 0.0, 0.5, 0.4938], ["Ga", 0.1667, 0.8333, 0.4938], ["Ga", 0.0, 0.0, 0.4938], ["Ga", 0.1667, 0.3333, 0.4938], ["Ga", 0.3333, 0.6667, 0.4938], ["Ga", 0.3333, 0.1667, 0.4938], ["Ga", 0.5, 0.5, 0.4938], ["Ga", 0.6667, 0.8333, 0.4938], ["Ga", 0.5, 0.0, 0.4938], ["Ga", 0.6667, 0.3333, 0.4938], ["Ga", 0.8333, 0.6667, 0.4938], ["Ga", 0.8333, 0.1667, 0.4938], ["N", 0.1667, 0.6667, 0.48], ["N", 0.3333, 1.0, 0.48], ["N", 0.1667, 0.1667, 0.48], ["N", 0.3333, 0.5, 0.48], ["N", 0.5, 0.8333, 0.48], ["N", 0.5, 0.3333, 0.48], ["N", 0.6667, 0.6667, 0.48], ["N", 0.8333, 1.0, 0.48], ["N", 0.6667, 0.1667, 0.48], ["N", 0.8333, 0.5, 0.48], ["N", 0.0, 0.8333, 0.48], ["N", 1.0, 0.3333, 0.48], ["Ga", 0.1667, 0.6667, 0.4377], ["Ga", 0.3333, 1.0, 0.4377], ["Ga", 0.1667, 0.1667, 0.4377], ["Ga", 0.3333, 0.5, 0.4377], ["Ga", 0.5, 0.8333, 0.4377], ["Ga", 0.5, 0.3333, 0.4377], ["Ga", 0.6667, 0.6667, 0.4377], ["Ga", 0.8333, 1.0, 0.4377], ["Ga", 0.6667, 0.1667, 0.4377], ["Ga", 0.8333, 0.5, 0.4377], ["Ga", 0.0, 0.8333, 0.4377], ["Ga", 1.0, 0.3333, 0.4377], ["N", 0.0, 0.5, 0.4239], ["N", 0.1667, 0.8333, 0.4239], ["N", 0.0, 0.0, 0.4239], ["N", 0.1667, 0.3333, 0.4239], ["N", 0.3333, 0.6667, 0.4239], ["N", 0.3333, 0.1667, 0.4239], ["N", 0.5, 0.5, 0.4239], ["N", 0.6667, 0.8333, 0.4239], ["N", 0.5, 0.0, 0.4239], ["N", 0.6667, 0.3333, 0.4239], ["N", 0.8333, 0.6667, 0.4239], ["N", 0.8333, 0.1667, 0.4239], ["Ga", 0.0, 0.5, 0.3816], ["Ga", 0.1667, 0.8333, 0.3816], ["Ga", 0.0, 0.0, 0.3816], ["Ga", 0.1667, 0.3333, 0.3816], ["Ga", 0.3333, 0.6667, 0.3816], ["Ga", 0.3333, 0.1667, 0.3816], ["Ga", 0.5, 0.5, 0.3816], ["Ga", 0.6667, 0.8333, 0.3816], ["Ga", 0.5, 0.0, 0.3816], ["Ga", 0.6667, 0.3333, 0.3816], ["Ga", 0.8333, 0.6667, 0.3816], ["Ga", 0.8333, 0.1667, 0.3816], ["N", 0.1667, 0.6667, 0.3678], ["N", 0.3333, 1.0, 0.3678], ["N", 0.1667, 0.1667, 0.3678], ["N", 0.3333, 0.5, 0.3678], ["N", 0.5, 0.8333, 0.3678], ["N", 0.5, 0.3333, 0.3678], ["N", 0.6667, 0.6667, 0.3678], ["N", 0.8333, 1.0, 0.3678], ["N", 0.6667, 0.1667, 0.3678], ["N", 0.8333, 0.5, 0.3678], ["N", 0.0, 0.8333, 0.3678], ["N", 1.0, 0.3333, 0.3678], ["H", 0.3333, 1.0, 0.3458], ["H", 0.1667, 0.1667, 0.3458], ["H", 0.3333, 0.5, 0.3458], ["H", 0.5, 0.8333, 0.3458], ["H", 0.6667, 0.6667, 0.3458], ["H", 0.6667, 0.1667, 0.3458], ["H", 0.8333, 0.5, 0.3458], ["H", 0.0, 0.8333, 0.3458], ["H", 1.0, 0.3333, 0.3458], ["Ga", 0.9964, 0.498, 0.0006], ["Ga", 0.1695, 0.8321, 0.0007], ["Ga", 0.0034, 0.992, 0.9982], ["Ga", 0.1685, 0.3286, 0.9981], ["Ga", 0.3347, 0.6706, 0.9985], ["Ga", 0.3409, 0.1718, 0.9996], ["Ga", 0.5036, 0.5005, 0.9994], ["Ga", 0.6607, 0.827, 0.9989], ["Ga", 0.5039, 0.9981, 0.0009], ["Ga", 0.6704, 0.3407, 0.001], ["Ga", 0.8399, 0.6677, 0.0001], ["Ga", 0.8335, 0.1665, 0.0066], ["N", 0.1664, 0.6627, 0.0139], ["N", 0.3375, 0.0023, 0.0131], ["N", 0.1674, 0.1625, 0.0128], ["N", 0.3333, 0.4999, 0.0117], ["N", 0.5006, 0.831, 0.0151], ["N", 0.5025, 0.3362, 0.0151], ["N", 0.6711, 0.6675, 0.0134], ["N", 0.8336, 0.9969, 0.0117], ["N", 0.6688, 0.1709, 0.0143], ["N", 0.8354, 0.5014, 0.0158], ["N", 0.0044, 0.8321, 0.0153], ["N", 0.0043, 0.332, 0.0134], ["Ga", 0.167, 0.6664, 0.0558], ["Ga", 0.3334, 0.0006, 0.0556], ["Ga", 0.1668, 0.1658, 0.0552], ["Ga", 0.3336, 0.5006, 0.0548], ["Ga", 0.4997, 0.8323, 0.0563], ["Ga", 0.5001, 0.3341, 0.0564], ["Ga", 0.6675, 0.6663, 0.0555], ["Ga", 0.8334, 0.9972, 0.0558], ["Ga", 0.6653, 0.1676, 0.0568], ["Ga", 0.8335, 0.5008, 0.0567], ["Ga", 0.0004, 0.8326, 0.0563], ["Ga", 0.0028, 0.3353, 0.0564], ["N", 0.0, 0.5, 0.0699], ["N", 0.1667, 0.8333, 0.0699], ["N", 0.0, 0.0, 0.0699], ["N", 0.1667, 0.3333, 0.0699], ["N", 0.3333, 0.6667, 0.0699], ["N", 0.3333, 0.1667, 0.0699], ["N", 0.5, 0.5, 0.0699], ["N", 0.6667, 0.8333, 0.0699], ["N", 0.5, 0.0, 0.0699], ["N", 0.6667, 0.3333, 0.0699], ["N", 0.8333, 0.6667, 0.0699], ["N", 0.8333, 0.1667, 0.0699], ["Ga", 0.0, 0.5, 0.1122], ["Ga", 0.1667, 0.8333, 0.1122], ["Ga", 0.0, 0.0, 0.1122], ["Ga", 0.1667, 0.3333, 0.1122], ["Ga", 0.3333, 0.6667, 0.1122], ["Ga", 0.3333, 0.1667, 0.1122], ["Ga", 0.5, 0.5, 0.1122], ["Ga", 0.6667, 0.8333, 0.1122], ["Ga", 0.5, 0.0, 0.1122], ["Ga", 0.6667, 0.3333, 0.1122], ["Ga", 0.8333, 0.6667, 0.1122], ["Ga", 0.8333, 0.1667, 0.1122], ["N", 0.1667, 0.6667, 0.126], ["N", 0.3333, 1.0, 0.126], ["N", 0.1667, 0.1667, 0.126], ["N", 0.3333, 0.5, 0.126], ["N", 0.5, 0.8333, 0.126], ["N", 0.5, 0.3333, 0.126], ["N", 0.6667, 0.6667, 0.126], ["N", 0.8333, 1.0, 0.126], ["N", 0.6667, 0.1667, 0.126], ["N", 0.8333, 0.5, 0.126], ["N", 0.0, 0.8333, 0.126], ["N", 1.0, 0.3333, 0.126], ["Ga", 0.1667, 0.6667, 0.1683], ["Ga", 0.3333, 1.0, 0.1683], ["Ga", 0.1667, 0.1667, 0.1683], ["Ga", 0.3333, 0.5, 0.1683], ["Ga", 0.5, 0.8333, 0.1683], ["Ga", 0.5, 0.3333, 0.1683], ["Ga", 0.6667, 0.6667, 0.1683], ["Ga", 0.8333, 1.0, 0.1683], ["Ga", 0.6667, 0.1667, 0.1683], ["Ga", 0.8333, 0.5, 0.1683], ["Ga", 0.0, 0.8333, 0.1683], ["Ga", 1.0, 0.3333, 0.1683], ["N", 0.0, 0.5, 0.1821], ["N", 0.1667, 0.8333, 0.1821], ["N", 0.0, 0.0, 0.1821], ["N", 0.1667, 0.3333, 0.1821], ["N", 0.3333, 0.6667, 0.1821], ["N", 0.3333, 0.1667, 0.1821], ["N", 0.5, 0.5, 0.1821], ["N", 0.6667, 0.8333, 0.1821], ["N", 0.5, 0.0, 0.1821], ["N", 0.6667, 0.3333, 0.1821], ["N", 0.8333, 0.6667, 0.1821], ["N", 0.8333, 0.1667, 0.1821], ["Ga", 0.0, 0.5, 0.2244], ["Ga", 0.1667, 0.8333, 0.2244], ["Ga", 0.0, 0.0, 0.2244], ["Ga", 0.1667, 0.3333, 0.2244], ["Ga", 0.3333, 0.6667, 0.2244], ["Ga", 0.3333, 0.1667, 0.2244], ["Ga", 0.5, 0.5, 0.2244], ["Ga", 0.6667, 0.8333, 0.2244], ["Ga", 0.5, 0.0, 0.2244], ["Ga", 0.6667, 0.3333, 0.2244], ["Ga", 0.8333, 0.6667, 0.2244], ["Ga", 0.8333, 0.1667, 0.2244], ["N", 0.1667, 0.6667, 0.2382], ["N", 0.3333, 1.0, 0.2382], ["N", 0.1667, 0.1667, 0.2382], ["N", 0.3333, 0.5, 0.2382], ["N", 0.5, 0.8333, 0.2382], ["N", 0.5, 0.3333, 0.2382], ["N", 0.6667, 0.6667, 0.2382], ["N", 0.8333, 1.0, 0.2382], ["N", 0.6667, 0.1667, 0.2382], ["N", 0.8333, 0.5, 0.2382], ["N", 0.0, 0.8333, 0.2382], ["N", 1.0, 0.3333, 0.2382], ["H", 0.3333, 1.0, 0.2603], ["H", 0.1667, 0.1667, 0.2603], ["H", 0.3333, 0.5, 0.2603], ["H", 0.5, 0.8333, 0.2603], ["H", 0.6667, 0.6667, 0.2603], ["H", 0.6667, 0.1667, 0.2603], ["H", 0.8333, 0.5, 0.2603], ["H", 0.0, 0.8333, 0.2603], ["H", 1.0, 0.3333, 0.2603], ["O", 0.1912, 0.4019, 0.7382], ["Be", 0.986, 0.652, 0.9065], ["O", 0.1761, 0.8523, 0.6458], ["O", 0.6727, 0.5906, 0.6795], ["Be", 0.2438, 0.5117, 0.7682], ["Be", 0.8256, 0.5044, 0.9517], ["La", 0.6062, 0.9333, 0.6799], ["O", 0.3875, 0.2191, 0.8638], ["Be", 0.0459, 0.2574, 0.9337], ["O", 0.0338, 0.0016, 0.6439], ["O", 0.3227, 0.0323, 0.686], ["O", 0.1593, 0.8152, 0.961], ["O", 0.759, 0.5876, 0.8123], ["O", 0.685, 0.2365, 0.8892], ["Be", 0.1365, 0.1818, 0.8984], ["O", 0.1572, 0.1497, 0.6907], ["O", 0.8202, 0.9226, 0.7716], ["Be", 0.4471, 0.5657, 0.8014], ["O", 0.4082, 0.6497, 0.8226], ["O", 0.673, 0.3763, 0.9623], ["O", 0.9882, 0.9347, 0.9606], ["O", 0.3139, 0.6626, 0.8838], ["Be", 0.04, 0.37, 0.7492], ["Be", 0.3876, 0.1745, 0.671], ["Be", 0.8224, 0.4294, 0.741], ["Be", 0.7282, 0.1816, 0.8636], ["Be", 0.7027, 0.8184, 0.791], ["La", 0.8015, 0.3504, 0.6785], ["Be", 0.5012, 0.9989, 0.8429], ["O", 0.1405, 0.7211, 0.7194], ["O", 0.8957, 0.6057, 0.6913], ["Be", 0.1486, 0.8507, 0.7995], ["O", 0.0178, 0.8149, 0.8189], ["Be", 0.2957, 0.8356, 0.7137], ["Be", 0.539, 0.3737, 0.9483], ["O", 0.1501, 0.9862, 0.8627], ["Be", 0.8178, 0.6328, 0.6663], ["La", 0.8481, 0.8915, 0.9196], ["La", 0.4831, 0.0849, 0.923], ["O", 0.1117, 0.6234, 0.922], ["O", 0.0371, 0.8731, 0.6929], ["La", 0.3104, 0.413, 0.6906], ["O", 0.4205, 0.3815, 0.7347], ["Be", 0.5126, 0.3208, 0.7202], ["Be", 0.4298, 0.2955, 0.8308], ["Be", 0.9874, 0.4682, 0.931], ["O", 0.9532, 0.2162, 0.6945], ["O", 0.6781, 0.3978, 0.6447], ["O", 0.466, 0.6604, 0.6862], ["O", 0.2215, 0.0275, 0.7338], ["O", 0.6197, 0.7932, 0.9596], ["O", 0.1174, 0.2763, 0.6465], ["O", 0.0056, 0.1236, 0.9166], ["Be", 0.9685, 0.222, 0.6604], ["O", 0.0614, 0.4715, 0.8691], ["Be", 0.6427, 0.1976, 0.7499], ["Be", 0.4998, 0.7198, 0.7557], ["O", 0.4922, 0.2305, 0.8052], ["O", 0.5543, 0.3428, 0.9146], ["O", 0.9794, 0.5548, 0.821], ["Be", 0.8567, 0.1882, 0.7234], ["Be", 0.5851, 0.6478, 0.9448], ["O", 0.8697, 0.6621, 0.961], ["Be", 0.9473, 0.0668, 0.7591], ["O", 0.3262, 0.4428, 0.7831], ["O", 0.4976, 0.4621, 0.8236], ["O", 0.7569, 0.3412, 0.7679], ["O", 0.3111, 0.1898, 0.6444], ["Be", 0.2221, 0.1553, 0.8543], ["Be", 0.9137, 0.6555, 0.8176], ["O", 0.6514, 0.676, 0.9153], ["O", 0.3845, 0.9128, 0.7424], ["Be", 0.4257, 0.325, 0.8938], ["O", 0.992, 0.4749, 0.6454], ["O", 0.0147, 0.8066, 0.9138], ["O", 0.5991, 0.0763, 0.7758], ["O", 0.9254, 0.2054, 0.7537], ["Be", 0.5763, 0.4382, 0.6624], ["Be", 0.9661, 0.3263, 0.8844], ["O", 0.46, 0.4744, 0.8826], ["O", 0.5172, 0.5025, 0.9595], ["O", 0.9608, 0.4412, 0.7279], ["Be", 0.3272, 0.9259, 0.6629], ["O", 0.6876, 0.6827, 0.8589], ["Be", 0.7559, 0.8598, 0.7415], ["Be", 0.0294, 0.5741, 0.8528], ["Be", 0.4369, 0.8124, 0.887], ["Be", 0.0962, 0.5645, 0.7138], ["Be", 0.3174, 0.0335, 0.8636], ["O", 0.8225, 0.1686, 0.6471], ["O", 0.706, 0.4577, 0.7268], ["Be", 0.7499, 0.6015, 0.7103], ["O", 0.7069, 0.1597, 0.7193], ["O", 0.3604, 0.824, 0.6857], ["O", 0.3424, 0.6709, 0.7586], ["Be", 0.0175, 0.9108, 0.8439], ["O", 0.2567, 0.1863, 0.8204], ["O", 0.5366, 0.9944, 0.963], ["O", 0.307, 0.9479, 0.8919], ["Be", 0.0203, 0.1278, 0.7037], ["Be", 0.3359, 0.6757, 0.6767], ["Be", 0.5017, 0.8443, 0.9477], ["O", 0.3766, 0.2205, 0.9606], ["O", 0.4928, 0.3139, 0.686], ["Be", 0.7601, 0.8348, 0.8458], ["Be", 0.0378, 0.8653, 0.6543], ["O", 0.1784, 0.5439, 0.6893], ["Be", 0.178, 0.0457, 0.7632], ["O", 0.5108, 0.8818, 0.8572], ["Be", 0.7031, 0.3688, 0.9047], ["O", 0.7894, 0.7473, 0.7253], ["O", 0.6476, 0.8014, 0.6471], ["Be", 0.2088, 0.7181, 0.9471], ["O", 0.512, 0.8839, 0.9148], ["Be", 0.3339, 0.093, 0.8103], ["La", 0.2909, 0.4772, 0.8571], ["Be", 0.5722, 0.65, 0.6637], ["Be", 0.1395, 0.8639, 0.8876], ["Be", 0.5478, 0.9598, 0.7519], ["Be", 0.1315, 0.176, 0.8021], ["O", 0.85, 0.4975, 0.9154], ["O", 0.6755, 0.8506, 0.8214], ["O", 0.0677, 0.6952, 0.8742], ["O", 0.9202, 0.0037, 0.7227], ["Be", 0.27, 0.2535, 0.945], ["O", 0.1044, 0.1261, 0.7703], ["Be", 0.0314, 0.7337, 0.7012], ["Be", 0.1542, 0.1471, 0.6547], ["O", 0.2795, 0.2488, 0.9123], ["Be", 0.5988, 0.6067, 0.8867], ["O", 0.3707, 0.0036, 0.8335], ["O", 0.9063, 0.9513, 0.8544], ["O", 0.1591, 0.2927, 0.9584], ["Be", 0.3699, 0.0542, 0.7406], ["O", 0.2846, 0.6294, 0.6438], ["La", 0.5969, 0.4393, 0.776], ["O", 0.9441, 0.4636, 0.963], ["Be", 0.189, 0.0244, 0.7013], ["O", 0.5041, 0.1992, 0.7402], ["O", 0.9928, 0.3422, 0.9176], ["O", 0.3395, 0.7167, 0.9597], ["O", 0.487, 0.4979, 0.6459], ["O", 0.0857, 0.462, 0.78], ["Be", 0.1632, 0.6198, 0.8902], ["O", 0.2427, 0.9953, 0.7861], ["O", 0.8776, 0.2011, 0.8625], ["La", 0.8683, 0.2539, 0.8034], ["Be", 0.0827, 0.5842, 0.7952], ["Be", 0.5634, 0.1391, 0.8042], ["O", 0.1691, 0.7354, 0.785], ["O", 0.4829, 0.0004, 0.6466], ["Be", 0.9727, 0.1304, 0.8509], ["Be", 0.5241, 0.7898, 0.8335], ["O", 0.6445, 0.1349, 0.8326], ["O", 0.8953, 0.727, 0.6423], ["Be", 0.3001, 0.3707, 0.7533], ["O", 0.5757, 0.6722, 0.7779], ["Be", 0.6483, 0.5758, 0.8339], ["Be", 0.1385, 0.5457, 0.6571], ["O", 0.6024, 0.8615, 0.7391], ["Be", 0.2847, 0.7713, 0.7625], ["Be", 0.9202, 0.8705, 0.7125], ["O", 0.0111, 0.1792, 0.8174], ["Be", 0.0166, 0.8079, 0.9501], ["O", 0.1277, 0.2132, 0.8665]]}, "definitions": "The barrier for holes is the channel's valence edge less the insulator's, and that for electrons is the insulator's conduction edge less the channel's. By our own rule, the glass's valence edge passes over one filled level for every 20 anions, which in oxides usually puts it 0.2 to 0.7 eV under the highest, and with nitrogen can put it further. Its conduction edge passes over up to as many empty levels that are spread over fewer than ten atoms.", "run_times": ["r²SCAN and HSE06 on the channel's crystal (4 atoms): 11 s on 16 vCPUs (Intel Xeon).", "melt, quench and vibrations of the glass with PET-MAD, 6 runs (133 atoms): 3,466 to 3,728 s each on 4 vCPUs (AMD EPYC).", "r²SCAN relaxation of the glass in the DFT code, 6 runs (133 atoms): 137 to 280 s each on 16 vCPUs (Intel Xeon).", "levels of the glass in the DFT code, once with HSE06 and twice with dielectric-dependent PBE0, 6 runs (133 atoms): 236 to 399 s each on 16 vCPUs (Intel Xeon).", "melt and quench of the insulator on the channel with PET-MAD, 10 runs (333 atoms): 1,133 to 2,288 s each on 16 vCPUs (AMD EPYC, Intel Xeon).", "r²SCAN relaxation of the stack in the DFT code, 10 runs (423 atoms): 355 to 761 s each on 16 vCPUs (Intel Xeon)."]}